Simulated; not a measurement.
{"material": "amorphous Al₀.₈Sc₀.₂O₀.₉₁N₀.₃₉ on GaN", "family": "amorphous insulators on GaN and silicon carbide", "design": {"channel": "GaN", "host": "Al", "guest": "Sc", "share": 0.2, "nitrogen": 0.3}, "what": "one periodic stack of amorphous Al₀.₈Sc₀.₂O₀.₉₁N₀.₃₉ and GaN(0001), with two interfaces", "formula": "Al48Ga120Sc12H18N146O60", "method": "Quenched from the melt with the learned potential PET-MAD, and partly relaxed in r²SCAN with the channel's inner planes held. The barriers use this stack's line-up, HSE06 edges for the channel, and dielectric-dependent PBE0 edges for the vibrating glass. The channel is two mirrored halves, whose backs are capped with hydrogen and face each other across a gap.", "check_against_measurements": {"summary": "Barriers for holes were compared with 18 photoemission values from three groups, mostly of simple oxides on GaN. A change of insulator within one group's values was 0.63 eV off, against 1.03 eV for predicting no change, but among the metal oxides alone it was hardly better than predicting no change. Barriers for electrons failed the same check (1.6 eV off, no better than no change), and oxynitrides, the interface's own dipole and the other properties are unchecked.", "properties": {"barrier for holes": {"bar": "missed, with an error in a change of 0.63 eV, where 0.5 was allowed and predicting no change gives 1.03", "least_change_taken_as_resolved": "0.65 eV"}}, "failed": {"barrier for electrons": "an error in a change of 1.63 eV, against a bar of 0.50 and 1.60 for predicting no change"}}, "known_limit": "Against 12 measured cases on GaN and SiC, ten of this method's conduction edges were within about 0.8 eV, as often high as low. MgO's was about 3 eV too low, and that of an oxide of Al and Ti 1.5 eV too high. So a change in the barrier for electrons between insulators was no better than predicting none.", "caveats": ["By our own rule, a cell is partly crystallised if its cations' strongest Bragg peak is over half a perfect crystal's. Glassy ones have 0.15 to 0.4 of it, and some lie between.", "The hybrid's gaps of these glasses can miss those of real films by about 2 eV either way. Silica's is 9.9 eV against a measured 8.9 (Afanas'ev and Stesmans, 2000), and MgO's barriers on GaN are 2.3 eV for holes and 0.1 for electrons, against a measured 1.2 and 2.8 (Supardan and colleagues, 2019)."], "against_photoemission": "This very pair wasn't compared. In the check's Al₂O₃ on GaN, the insulator's conduction edge over the channel's valence edge is 0.13 eV above the median of 3 series of measurements (whose values span 0.8 eV), and the barrier for holes is within 0.1 eV of the median of 2 series of measurements (whose values span 0.8 eV). Nitrogen moves the valence edge, and this design may miss by another amount.", "quench_ps": 13.8, "partly_crystallised": false, "strongest_bragg_peak_of_the_cations": 0.221, "barriers_ev": {"electrons": 1.765, "holes": 0.315}, "r2scan_gap_at_one_k_point_ev": 0.977, "largest_force_left_ev_angstrom": 0.055, "structure_from_learned_potential": {"lattice_angstrom": [[9.567, 5.524, 0.0], [-9.567, 5.524, 0.0], [0.0, 0.0, 47.169]], "sites_fractional": [["Ga", 0.9989, 0.4996, 0.5947], ["Ga", 0.1647, 0.8317, 0.5946], ["Ga", 0.9963, 0.9984, 0.5936], ["Ga", 0.1632, 0.3298, 0.5917], ["Ga", 0.3257, 0.6657, 0.594], ["Ga", 0.3343, 0.1652, 0.5939], ["Ga", 0.4896, 0.4999, 0.5927], ["Ga", 0.6595, 0.8314, 0.5961], ["Ga", 0.5001, 0.0048, 0.5951], ["Ga", 0.6643, 0.3484, 0.5933], ["Ga", 0.8354, 0.6706, 0.5933], ["Ga", 0.8287, 0.1707, 0.5976], ["N", 0.1612, 0.6664, 0.5805], ["N", 0.3315, 0.9983, 0.5816], ["N", 0.1657, 0.1628, 0.5806], ["N", 0.3271, 0.5005, 0.5796], ["N", 0.4946, 0.8346, 0.5817], ["N", 0.493, 0.3349, 0.5806], ["N", 0.6632, 0.6661, 0.5819], ["N", 0.829, 0.0006, 0.5826], ["N", 0.662, 0.1753, 0.5816], ["N", 0.8354, 0.5053, 0.5802], ["N", 0.0003, 0.8348, 0.5806], ["N", 0.9963, 0.3308, 0.5813], ["Ga", 0.1658, 0.6664, 0.5395], ["Ga", 0.3334, 0.9994, 0.5398], ["Ga", 0.1667, 0.1657, 0.5392], ["Ga", 0.3327, 0.5004, 0.5387], ["Ga", 0.4994, 0.8336, 0.54], ["Ga", 0.4993, 0.3333, 0.5391], ["Ga", 0.6666, 0.6673, 0.5398], ["Ga", 0.8324, 0.0005, 0.5405], ["Ga", 0.6664, 0.1677, 0.5402], ["Ga", 0.8341, 0.5007, 0.5392], ["Ga", 0.0005, 0.8335, 0.5393], ["Ga", 0.9985, 0.3325, 0.5398], ["N", 0.0, 0.5, 0.5262], ["N", 0.1667, 0.8333, 0.5262], ["N", 0.0, 0.0, 0.5262], ["N", 0.1667, 0.3333, 0.5262], ["N", 0.3333, 0.6667, 0.5262], ["N", 0.3333, 0.1667, 0.5262], ["N", 0.5, 0.5, 0.5262], ["N", 0.6667, 0.8333, 0.5262], ["N", 0.5, 0.0, 0.5262], ["N", 0.6667, 0.3333, 0.5262], ["N", 0.8333, 0.6667, 0.5262], ["N", 0.8333, 0.1667, 0.5262], ["Ga", 0.0, 0.5, 0.4847], ["Ga", 0.1667, 0.8333, 0.4847], ["Ga", 0.0, 0.0, 0.4847], ["Ga", 0.1667, 0.3333, 0.4847], ["Ga", 0.3333, 0.6667, 0.4847], ["Ga", 0.3333, 0.1667, 0.4847], ["Ga", 0.5, 0.5, 0.4847], ["Ga", 0.6667, 0.8333, 0.4847], ["Ga", 0.5, 0.0, 0.4847], ["Ga", 0.6667, 0.3333, 0.4847], ["Ga", 0.8333, 0.6667, 0.4847], ["Ga", 0.8333, 0.1667, 0.4847], ["N", 0.1667, 0.6667, 0.4711], ["N", 0.3333, 1.0, 0.4711], ["N", 0.1667, 0.1667, 0.4711], ["N", 0.3333, 0.5, 0.4711], ["N", 0.5, 0.8333, 0.4711], ["N", 0.5, 0.3333, 0.4711], ["N", 0.6667, 0.6667, 0.4711], ["N", 0.8333, 1.0, 0.4711], ["N", 0.6667, 0.1667, 0.4711], ["N", 0.8333, 0.5, 0.4711], ["N", 0.0, 0.8333, 0.4711], ["N", 1.0, 0.3333, 0.4711], ["Ga", 0.1667, 0.6667, 0.4296], ["Ga", 0.3333, 1.0, 0.4296], ["Ga", 0.1667, 0.1667, 0.4296], ["Ga", 0.3333, 0.5, 0.4296], ["Ga", 0.5, 0.8333, 0.4296], ["Ga", 0.5, 0.3333, 0.4296], ["Ga", 0.6667, 0.6667, 0.4296], ["Ga", 0.8333, 1.0, 0.4296], ["Ga", 0.6667, 0.1667, 0.4296], ["Ga", 0.8333, 0.5, 0.4296], ["Ga", 0.0, 0.8333, 0.4296], ["Ga", 1.0, 0.3333, 0.4296], ["N", 0.0, 0.5, 0.4161], ["N", 0.1667, 0.8333, 0.4161], ["N", 0.0, 0.0, 0.4161], ["N", 0.1667, 0.3333, 0.4161], ["N", 0.3333, 0.6667, 0.4161], ["N", 0.3333, 0.1667, 0.4161], ["N", 0.5, 0.5, 0.4161], ["N", 0.6667, 0.8333, 0.4161], ["N", 0.5, 0.0, 0.4161], ["N", 0.6667, 0.3333, 0.4161], ["N", 0.8333, 0.6667, 0.4161], ["N", 0.8333, 0.1667, 0.4161], ["Ga", 0.0, 0.5, 0.3746], ["Ga", 0.1667, 0.8333, 0.3746], ["Ga", 0.0, 0.0, 0.3746], ["Ga", 0.1667, 0.3333, 0.3746], ["Ga", 0.3333, 0.6667, 0.3746], ["Ga", 0.3333, 0.1667, 0.3746], ["Ga", 0.5, 0.5, 0.3746], ["Ga", 0.6667, 0.8333, 0.3746], ["Ga", 0.5, 0.0, 0.3746], ["Ga", 0.6667, 0.3333, 0.3746], ["Ga", 0.8333, 0.6667, 0.3746], ["Ga", 0.8333, 0.1667, 0.3746], ["N", 0.1667, 0.6667, 0.361], ["N", 0.3333, 1.0, 0.361], ["N", 0.1667, 0.1667, 0.361], ["N", 0.3333, 0.5, 0.361], ["N", 0.5, 0.8333, 0.361], ["N", 0.5, 0.3333, 0.361], ["N", 0.6667, 0.6667, 0.361], ["N", 0.8333, 1.0, 0.361], ["N", 0.6667, 0.1667, 0.361], ["N", 0.8333, 0.5, 0.361], ["N", 0.0, 0.8333, 0.361], ["N", 1.0, 0.3333, 0.361], ["H", 0.3333, 1.0, 0.3394], ["H", 0.1667, 0.1667, 0.3394], ["H", 0.3333, 0.5, 0.3394], ["H", 0.5, 0.8333, 0.3394], ["H", 0.6667, 0.6667, 0.3394], ["H", 0.6667, 0.1667, 0.3394], ["H", 0.8333, 0.5, 0.3394], ["H", 0.0, 0.8333, 0.3394], ["H", 1.0, 0.3333, 0.3394], ["Ga", 0.0084, 0.5029, 0.9962], ["Ga", 0.1703, 0.8322, 0.0008], ["Ga", 0.0031, 0.9949, 0.9956], ["Ga", 0.1713, 0.3348, 0.9982], ["Ga", 0.3383, 0.665, 0.0038], ["Ga", 0.3388, 0.164, 0.0057], ["Ga", 0.51, 0.5008, 0.9996], ["Ga", 0.6713, 0.8362, 0.0023], ["Ga", 0.5023, 0.0011, 0.0003], ["Ga", 0.6763, 0.3309, 0.0007], ["Ga", 0.8433, 0.6674, 0.0008], ["Ga", 0.8426, 0.1694, 0.999], ["N", 0.1693, 0.6659, 0.0139], ["N", 0.3326, 0.9965, 0.0153], ["N", 0.1699, 0.1661, 0.0113], ["N", 0.3396, 0.4954, 0.014], ["N", 0.5037, 0.8347, 0.0145], ["N", 0.5072, 0.332, 0.013], ["N", 0.6737, 0.6676, 0.0142], ["N", 0.8422, 0.0027, 0.0134], ["N", 0.6751, 0.1664, 0.0146], ["N", 0.8416, 0.4995, 0.0135], ["N", 0.0067, 0.8358, 0.0139], ["N", 0.0082, 0.3379, 0.0124], ["Ga", 0.1653, 0.6657, 0.0551], ["Ga", 0.333, 0.998, 0.0563], ["Ga", 0.1646, 0.1661, 0.0545], ["Ga", 0.3337, 0.4983, 0.0552], ["Ga", 0.501, 0.8342, 0.0557], ["Ga", 0.5025, 0.3347, 0.0555], ["Ga", 0.6679, 0.6669, 0.0552], ["Ga", 0.8353, 0.0013, 0.0546], ["Ga", 0.6684, 0.1667, 0.0551], ["Ga", 0.8354, 0.5003, 0.0547], ["Ga", 0.0007, 0.8344, 0.0549], ["Ga", 0.0007, 0.3346, 0.0541], ["N", 0.0, 0.5, 0.0686], ["N", 0.1667, 0.8333, 0.0686], ["N", 0.0, 0.0, 0.0686], ["N", 0.1667, 0.3333, 0.0686], ["N", 0.3333, 0.6667, 0.0686], ["N", 0.3333, 0.1667, 0.0686], ["N", 0.5, 0.5, 0.0686], ["N", 0.6667, 0.8333, 0.0686], ["N", 0.5, 0.0, 0.0686], ["N", 0.6667, 0.3333, 0.0686], ["N", 0.8333, 0.6667, 0.0686], ["N", 0.8333, 0.1667, 0.0686], ["Ga", 0.0, 0.5, 0.1101], ["Ga", 0.1667, 0.8333, 0.1101], ["Ga", 0.0, 0.0, 0.1101], ["Ga", 0.1667, 0.3333, 0.1101], ["Ga", 0.3333, 0.6667, 0.1101], ["Ga", 0.3333, 0.1667, 0.1101], ["Ga", 0.5, 0.5, 0.1101], ["Ga", 0.6667, 0.8333, 0.1101], ["Ga", 0.5, 0.0, 0.1101], ["Ga", 0.6667, 0.3333, 0.1101], ["Ga", 0.8333, 0.6667, 0.1101], ["Ga", 0.8333, 0.1667, 0.1101], ["N", 0.1667, 0.6667, 0.1237], ["N", 0.3333, 1.0, 0.1237], ["N", 0.1667, 0.1667, 0.1237], ["N", 0.3333, 0.5, 0.1237], ["N", 0.5, 0.8333, 0.1237], ["N", 0.5, 0.3333, 0.1237], ["N", 0.6667, 0.6667, 0.1237], ["N", 0.8333, 1.0, 0.1237], ["N", 0.6667, 0.1667, 0.1237], ["N", 0.8333, 0.5, 0.1237], ["N", 0.0, 0.8333, 0.1237], ["N", 1.0, 0.3333, 0.1237], ["Ga", 0.1667, 0.6667, 0.1652], ["Ga", 0.3333, 1.0, 0.1652], ["Ga", 0.1667, 0.1667, 0.1652], ["Ga", 0.3333, 0.5, 0.1652], ["Ga", 0.5, 0.8333, 0.1652], ["Ga", 0.5, 0.3333, 0.1652], ["Ga", 0.6667, 0.6667, 0.1652], ["Ga", 0.8333, 1.0, 0.1652], ["Ga", 0.6667, 0.1667, 0.1652], ["Ga", 0.8333, 0.5, 0.1652], ["Ga", 0.0, 0.8333, 0.1652], ["Ga", 1.0, 0.3333, 0.1652], ["N", 0.0, 0.5, 0.1788], ["N", 0.1667, 0.8333, 0.1788], ["N", 0.0, 0.0, 0.1788], ["N", 0.1667, 0.3333, 0.1788], ["N", 0.3333, 0.6667, 0.1788], ["N", 0.3333, 0.1667, 0.1788], ["N", 0.5, 0.5, 0.1788], ["N", 0.6667, 0.8333, 0.1788], ["N", 0.5, 0.0, 0.1788], ["N", 0.6667, 0.3333, 0.1788], ["N", 0.8333, 0.6667, 0.1788], ["N", 0.8333, 0.1667, 0.1788], ["Ga", 0.0, 0.5, 0.2202], ["Ga", 0.1667, 0.8333, 0.2202], ["Ga", 0.0, 0.0, 0.2202], ["Ga", 0.1667, 0.3333, 0.2202], ["Ga", 0.3333, 0.6667, 0.2202], ["Ga", 0.3333, 0.1667, 0.2202], ["Ga", 0.5, 0.5, 0.2202], ["Ga", 0.6667, 0.8333, 0.2202], ["Ga", 0.5, 0.0, 0.2202], ["Ga", 0.6667, 0.3333, 0.2202], ["Ga", 0.8333, 0.6667, 0.2202], ["Ga", 0.8333, 0.1667, 0.2202], ["N", 0.1667, 0.6667, 0.2338], ["N", 0.3333, 1.0, 0.2338], ["N", 0.1667, 0.1667, 0.2338], ["N", 0.3333, 0.5, 0.2338], ["N", 0.5, 0.8333, 0.2338], ["N", 0.5, 0.3333, 0.2338], ["N", 0.6667, 0.6667, 0.2338], ["N", 0.8333, 1.0, 0.2338], ["N", 0.6667, 0.1667, 0.2338], ["N", 0.8333, 0.5, 0.2338], ["N", 0.0, 0.8333, 0.2338], ["N", 1.0, 0.3333, 0.2338], ["H", 0.3333, 1.0, 0.2554], ["H", 0.1667, 0.1667, 0.2554], ["H", 0.3333, 0.5, 0.2554], ["H", 0.5, 0.8333, 0.2554], ["H", 0.6667, 0.6667, 0.2554], ["H", 0.6667, 0.1667, 0.2554], ["H", 0.8333, 0.5, 0.2554], ["H", 0.0, 0.8333, 0.2554], ["H", 1.0, 0.3333, 0.2554], ["O", 0.4381, 0.5176, 0.7627], ["O", 0.2453, 0.5579, 0.8446], ["N", 0.7901, 0.1686, 0.636], ["O", 0.0788, 0.4936, 0.7868], ["Sc", 0.8893, 0.1461, 0.8096], ["O", 0.7294, 0.0743, 0.8621], ["N", 0.3011, 0.6781, 0.7366], ["N", 0.0188, 0.519, 0.9535], ["N", 0.5958, 0.2718, 0.8708], ["O", 0.6107, 0.0283, 0.7267], ["O", 0.4988, 0.0089, 0.6361], ["Al", 0.5628, 0.2706, 0.7155], ["Al", 0.6295, 0.0373, 0.7645], ["N", 0.9432, 0.2151, 0.7146], ["O", 0.7454, 0.9291, 0.8206], ["Al", 0.5799, 0.7696, 0.6811], ["O", 0.2385, 0.7635, 0.7919], ["Al", 0.6847, 0.1816, 0.8841], ["O", 0.1028, 0.5022, 0.898], ["Al", 0.0603, 0.504, 0.6647], ["N", 0.8438, 0.1657, 0.9581], ["O", 0.0064, 0.7642, 0.817], ["O", 0.818, 0.9689, 0.7401], ["Al", 0.8874, 0.8527, 0.7469], ["Sc", 0.0155, 0.3452, 0.9338], ["Al", 0.213, 0.6924, 0.9449], ["Sc", 0.5488, 0.467, 0.9181], ["Al", 0.1745, 0.1701, 0.7973], ["Al", 0.1225, 0.8325, 0.787], ["Sc", 0.9046, 0.8678, 0.8286], ["O", 0.4811, 0.5191, 0.633], ["N", 0.0734, 0.236, 0.8808], ["Al", 0.8484, 0.7634, 0.8891], ["Al", 0.4559, 0.679, 0.7497], ["O", 0.317, 0.6389, 0.9652], ["O", 0.151, 0.8175, 0.6342], ["Sc", 0.2882, 0.414, 0.8798], ["Sc", 0.4041, 0.9008, 0.715], ["N", 0.7675, 0.6366, 0.8563], ["O", 0.3382, 0.1576, 0.6349], ["Al", 0.1813, 0.1591, 0.6451], ["Al", 0.6608, 0.9969, 0.6475], ["O", 0.2765, 0.6168, 0.6312], ["O", 0.0306, 0.1643, 0.7791], ["O", 0.5379, 0.424, 0.72], ["O", 0.9837, 0.3216, 0.8333], ["O", 0.0576, 0.0765, 0.8261], ["Al", 0.3662, 0.1083, 0.7689], ["O", 0.607, 0.0964, 0.9152], ["Sc", 0.4375, 0.4506, 0.8056], ["O", 0.2056, 0.2888, 0.7321], ["Al", 0.1469, 0.6339, 0.7597], ["O", 0.8368, 0.7011, 0.6335], ["Al", 0.1296, 0.2908, 0.6991], ["Al", 0.2687, 0.8041, 0.6623], ["Sc", 0.19, 0.025, 0.707], ["N", 0.7753, 0.1786, 0.7822], ["O", 0.1849, 0.3601, 0.9577], ["Al", 0.0917, 0.0941, 0.8635], ["O", 0.3894, 0.5416, 0.9131], ["O", 0.643, 0.64, 0.6767], ["Al", 0.0619, 0.6355, 0.8857], ["O", 0.9673, 0.473, 0.6328], ["Al", 0.4159, 0.8653, 0.7954], ["Al", 0.7443, 0.4554, 0.8749], ["Al", 0.8832, 0.5924, 0.8305], ["O", 0.7073, 0.9543, 0.6813], ["O", 0.0384, 0.998, 0.6328], ["Al", 0.0117, 0.8218, 0.9444], ["Al", 0.435, 0.1025, 0.6585], ["Al", 0.6974, 0.688, 0.9507], ["N", 0.3868, 0.1569, 0.7317], ["Sc", 0.5462, 0.7754, 0.9101], ["O", 0.8626, 0.2649, 0.8964], ["O", 0.2361, 0.065, 0.8657], ["N", 0.5197, 0.5223, 0.9596], ["Al", 0.3082, 0.4882, 0.6459], ["Al", 0.1417, 0.4463, 0.8165], ["Al", 0.5913, 0.6301, 0.8518], ["Al", 0.8363, 0.9966, 0.9473], ["N", 0.6848, 0.6851, 0.9116], ["O", 0.6851, 0.8358, 0.9624], ["Al", 0.3805, 0.3444, 0.7438], ["Al", 0.6438, 0.6046, 0.714], ["O", 0.2007, 0.3164, 0.6303], ["Al", 0.873, 0.0782, 0.8857], ["Al", 0.2019, 0.9105, 0.8867], ["Sc", 0.9944, 0.6827, 0.7141], ["Al", 0.0068, 0.1353, 0.7432], ["N", 0.2009, 0.4544, 0.6791], ["O", 0.8974, 0.4106, 0.6839], ["O", 0.8336, 0.8216, 0.7829], ["N", 0.5452, 0.836, 0.7748], ["Al", 0.6193, 0.9132, 0.8462], ["Sc", 0.7674, 0.3251, 0.652], ["Al", 0.9915, 0.3756, 0.8702], ["Al", 0.6585, 0.569, 0.6444], ["O", 0.4463, 0.4586, 0.8504], ["Al", 0.6714, 0.8024, 0.7927], ["O", 0.2161, 0.7751, 0.868], ["Sc", 0.8544, 0.3901, 0.7765], ["O", 0.9873, 0.5027, 0.7384], ["O", 0.5653, 0.7084, 0.7193], ["Al", 0.3474, 0.7326, 0.8566], ["N", 0.0276, 0.7785, 0.9043], ["O", 0.7959, 0.482, 0.8025], ["N", 0.5291, 0.7518, 0.8666], ["O", 0.7241, 0.3166, 0.7323], ["O", 0.7651, 0.9721, 0.9131], ["N", 0.918, 0.938, 0.871], ["O", 0.4549, 0.8808, 0.8318], ["O", 0.3475, 0.0347, 0.9065], ["N", 0.8472, 0.6635, 0.9603], ["Al", 0.6761, 0.1646, 0.9498], ["Al", 0.2665, 0.6233, 0.6995], ["Al", 0.8412, 0.5041, 0.9455], ["O", 0.0198, 0.8457, 0.6857], ["O", 0.3806, 0.3108, 0.8989], ["O", 0.1621, 0.8166, 0.9604], ["O", 0.4664, 0.0279, 0.7774], ["N", 0.4163, 0.7757, 0.6807], ["N", 0.9855, 0.9697, 0.9556], ["O", 0.8119, 0.6914, 0.7277], ["N", 0.3214, 0.9687, 0.6831], ["N", 0.1342, 0.6645, 0.6845], ["Al", 0.0046, 0.8327, 0.6492], ["O", 0.5875, 0.6516, 0.8136], ["Al", 0.3501, 0.5111, 0.9498], ["O", 0.7146, 0.3391, 0.9612], ["N", 0.3617, 0.791, 0.9194], ["Al", 0.8872, 0.3497, 0.7183], ["O", 0.0513, 0.0015, 0.7371], ["O", 0.6695, 0.42, 0.6313], ["Al", 0.4109, 0.1853, 0.883], ["O", 0.2069, 0.0192, 0.7889], ["N", 0.5022, 0.0467, 0.9637], ["O", 0.371, 0.2683, 0.7811], ["O", 0.6323, 0.8346, 0.6345], ["Al", 0.4343, 0.9742, 0.9292], ["O", 0.579, 0.236, 0.6782], ["N", 0.0962, 0.7786, 0.7494], ["O", 0.2323, 0.3518, 0.8102], ["N", 0.9249, 0.5098, 0.8612], ["O", 0.1663, 0.1682, 0.6813], ["Al", 0.7704, 0.0442, 0.713], ["O", 0.75, 0.4735, 0.9126]]}, "structure_after_r2scan": {"lattice_angstrom": [[9.567, 5.524, 0.0], [-9.567, 5.524, 0.0], [0.0, 0.0, 47.169]], "sites_fractional": [["Ga", 0.9983, 0.499, 0.5953], ["Ga", 0.1637, 0.8308, 0.595], ["Ga", 0.9958, 0.9977, 0.5937], ["Ga", 0.1629, 0.3297, 0.5919], ["Ga", 0.325, 0.6646, 0.5942], ["Ga", 0.3335, 0.1646, 0.5943], ["Ga", 0.4881, 0.4987, 0.5932], ["Ga", 0.6587, 0.8311, 0.5961], ["Ga", 0.4993, 0.0043, 0.5955], ["Ga", 0.6631, 0.3477, 0.5937], ["Ga", 0.8341, 0.6694, 0.5939], ["Ga", 0.8281, 0.17, 0.5981], ["N", 0.1603, 0.6659, 0.5806], ["N", 0.3307, 0.9978, 0.5817], ["N", 0.1653, 0.1623, 0.5806], ["N", 0.3268, 0.4995, 0.5794], ["N", 0.4937, 0.8343, 0.5816], ["N", 0.4922, 0.3343, 0.5807], ["N", 0.6622, 0.6652, 0.582], ["N", 0.8288, 0.9998, 0.5825], ["N", 0.6615, 0.175, 0.5817], ["N", 0.8345, 0.5047, 0.5805], ["N", 0.9991, 0.8337, 0.5808], ["N", 0.9961, 0.3307, 0.5815], ["Ga", 0.1656, 0.6663, 0.5397], ["Ga", 0.3334, 0.9993, 0.54], ["Ga", 0.1667, 0.1658, 0.5393], ["Ga", 0.3327, 0.5004, 0.5388], ["Ga", 0.4991, 0.8337, 0.5402], ["Ga", 0.4991, 0.3332, 0.5393], ["Ga", 0.6664, 0.6672, 0.5401], ["Ga", 0.8325, 0.0005, 0.5407], ["Ga", 0.6662, 0.1677, 0.5404], ["Ga", 0.8342, 0.5008, 0.5395], ["Ga", 0.0003, 0.8333, 0.5396], ["Ga", 0.9984, 0.3326, 0.5401], ["N", 0.0, 0.5, 0.5262], ["N", 0.1667, 0.8333, 0.5262], ["N", 0.0, 0.0, 0.5262], ["N", 0.1667, 0.3333, 0.5262], ["N", 0.3333, 0.6667, 0.5262], ["N", 0.3333, 0.1667, 0.5262], ["N", 0.5, 0.5, 0.5262], ["N", 0.6667, 0.8333, 0.5262], ["N", 0.5, 0.0, 0.5262], ["N", 0.6667, 0.3333, 0.5262], ["N", 0.8333, 0.6667, 0.5262], ["N", 0.8333, 0.1667, 0.5262], ["Ga", 0.0, 0.5, 0.4847], ["Ga", 0.1667, 0.8333, 0.4847], ["Ga", 0.0, 0.0, 0.4847], ["Ga", 0.1667, 0.3333, 0.4847], ["Ga", 0.3333, 0.6667, 0.4847], ["Ga", 0.3333, 0.1667, 0.4847], ["Ga", 0.5, 0.5, 0.4847], ["Ga", 0.6667, 0.8333, 0.4847], ["Ga", 0.5, 0.0, 0.4847], ["Ga", 0.6667, 0.3333, 0.4847], ["Ga", 0.8333, 0.6667, 0.4847], ["Ga", 0.8333, 0.1667, 0.4847], ["N", 0.1667, 0.6667, 0.4711], ["N", 0.3333, 1.0, 0.4711], ["N", 0.1667, 0.1667, 0.4711], ["N", 0.3333, 0.5, 0.4711], ["N", 0.5, 0.8333, 0.4711], ["N", 0.5, 0.3333, 0.4711], ["N", 0.6667, 0.6667, 0.4711], ["N", 0.8333, 1.0, 0.4711], ["N", 0.6667, 0.1667, 0.4711], ["N", 0.8333, 0.5, 0.4711], ["N", 0.0, 0.8333, 0.4711], ["N", 1.0, 0.3333, 0.4711], ["Ga", 0.1667, 0.6667, 0.4296], ["Ga", 0.3333, 1.0, 0.4296], ["Ga", 0.1667, 0.1667, 0.4296], ["Ga", 0.3333, 0.5, 0.4296], ["Ga", 0.5, 0.8333, 0.4296], ["Ga", 0.5, 0.3333, 0.4296], ["Ga", 0.6667, 0.6667, 0.4296], ["Ga", 0.8333, 1.0, 0.4296], ["Ga", 0.6667, 0.1667, 0.4296], ["Ga", 0.8333, 0.5, 0.4296], ["Ga", 0.0, 0.8333, 0.4296], ["Ga", 1.0, 0.3333, 0.4296], ["N", 0.0, 0.5, 0.4161], ["N", 0.1667, 0.8333, 0.4161], ["N", 0.0, 0.0, 0.4161], ["N", 0.1667, 0.3333, 0.4161], ["N", 0.3333, 0.6667, 0.4161], ["N", 0.3333, 0.1667, 0.4161], ["N", 0.5, 0.5, 0.4161], ["N", 0.6667, 0.8333, 0.4161], ["N", 0.5, 0.0, 0.4161], ["N", 0.6667, 0.3333, 0.4161], ["N", 0.8333, 0.6667, 0.4161], ["N", 0.8333, 0.1667, 0.4161], ["Ga", 0.0, 0.5, 0.3746], ["Ga", 0.1667, 0.8333, 0.3746], ["Ga", 0.0, 0.0, 0.3746], ["Ga", 0.1667, 0.3333, 0.3746], ["Ga", 0.3333, 0.6667, 0.3746], ["Ga", 0.3333, 0.1667, 0.3746], ["Ga", 0.5, 0.5, 0.3746], ["Ga", 0.6667, 0.8333, 0.3746], ["Ga", 0.5, 0.0, 0.3746], ["Ga", 0.6667, 0.3333, 0.3746], ["Ga", 0.8333, 0.6667, 0.3746], ["Ga", 0.8333, 0.1667, 0.3746], ["N", 0.1667, 0.6667, 0.361], ["N", 0.3333, 1.0, 0.361], ["N", 0.1667, 0.1667, 0.361], ["N", 0.3333, 0.5, 0.361], ["N", 0.5, 0.8333, 0.361], ["N", 0.5, 0.3333, 0.361], ["N", 0.6667, 0.6667, 0.361], ["N", 0.8333, 1.0, 0.361], ["N", 0.6667, 0.1667, 0.361], ["N", 0.8333, 0.5, 0.361], ["N", 0.0, 0.8333, 0.361], ["N", 1.0, 0.3333, 0.361], ["H", 0.3333, 1.0, 0.3394], ["H", 0.1667, 0.1667, 0.3394], ["H", 0.3333, 0.5, 0.3394], ["H", 0.5, 0.8333, 0.3394], ["H", 0.6667, 0.6667, 0.3394], ["H", 0.6667, 0.1667, 0.3394], ["H", 0.8333, 0.5, 0.3394], ["H", 0.0, 0.8333, 0.3394], ["H", 1.0, 0.3333, 0.3394], ["Ga", 0.0064, 0.5025, 0.9959], ["Ga", 0.168, 0.8315, 0.0008], ["Ga", 0.0017, 0.9946, 0.9958], ["Ga", 0.1699, 0.3344, 0.998], ["Ga", 0.3361, 0.6647, 0.0036], ["Ga", 0.3392, 0.1628, 0.0044], ["Ga", 0.5074, 0.5006, 0.9994], ["Ga", 0.6702, 0.8362, 0.0025], ["Ga", 0.5005, 0.0017, 0.0003], ["Ga", 0.6749, 0.3309, 0.0006], ["Ga", 0.841, 0.6671, 0.0007], ["Ga", 0.8408, 0.1693, 0.999], ["N", 0.1675, 0.6654, 0.0139], ["N", 0.3306, 0.9953, 0.0154], ["N", 0.1702, 0.1663, 0.0111], ["N", 0.3378, 0.4955, 0.014], ["N", 0.5022, 0.8345, 0.0143], ["N", 0.5062, 0.3322, 0.0128], ["N", 0.6718, 0.6673, 0.0142], ["N", 0.8409, 0.0028, 0.0135], ["N", 0.6738, 0.1665, 0.0146], ["N", 0.8402, 0.4994, 0.0135], ["N", 0.0048, 0.8352, 0.014], ["N", 0.0072, 0.3379, 0.0124], ["Ga", 0.165, 0.6657, 0.055], ["Ga", 0.3326, 0.9982, 0.0561], ["Ga", 0.1651, 0.1663, 0.0542], ["Ga", 0.3335, 0.4982, 0.055], ["Ga", 0.5007, 0.8342, 0.0555], ["Ga", 0.5021, 0.3344, 0.0552], ["Ga", 0.6677, 0.6667, 0.0551], ["Ga", 0.8353, 0.0015, 0.0546], ["Ga", 0.6683, 0.1668, 0.0551], ["Ga", 0.8353, 0.5003, 0.0546], ["Ga", 0.0005, 0.8343, 0.0548], ["Ga", 0.0007, 0.3347, 0.0539], ["N", 0.0, 0.5, 0.0686], ["N", 0.1667, 0.8333, 0.0686], ["N", 0.0, 0.0, 0.0686], ["N", 0.1667, 0.3333, 0.0686], ["N", 0.3333, 0.6667, 0.0686], ["N", 0.3333, 0.1667, 0.0686], ["N", 0.5, 0.5, 0.0686], ["N", 0.6667, 0.8333, 0.0686], ["N", 0.5, 0.0, 0.0686], ["N", 0.6667, 0.3333, 0.0686], ["N", 0.8333, 0.6667, 0.0686], ["N", 0.8333, 0.1667, 0.0686], ["Ga", 0.0, 0.5, 0.1101], ["Ga", 0.1667, 0.8333, 0.1101], ["Ga", 0.0, 0.0, 0.1101], ["Ga", 0.1667, 0.3333, 0.1101], ["Ga", 0.3333, 0.6667, 0.1101], ["Ga", 0.3333, 0.1667, 0.1101], ["Ga", 0.5, 0.5, 0.1101], ["Ga", 0.6667, 0.8333, 0.1101], ["Ga", 0.5, 0.0, 0.1101], ["Ga", 0.6667, 0.3333, 0.1101], ["Ga", 0.8333, 0.6667, 0.1101], ["Ga", 0.8333, 0.1667, 0.1101], ["N", 0.1667, 0.6667, 0.1237], ["N", 0.3333, 1.0, 0.1237], ["N", 0.1667, 0.1667, 0.1237], ["N", 0.3333, 0.5, 0.1237], ["N", 0.5, 0.8333, 0.1237], ["N", 0.5, 0.3333, 0.1237], ["N", 0.6667, 0.6667, 0.1237], ["N", 0.8333, 1.0, 0.1237], ["N", 0.6667, 0.1667, 0.1237], ["N", 0.8333, 0.5, 0.1237], ["N", 0.0, 0.8333, 0.1237], ["N", 1.0, 0.3333, 0.1237], ["Ga", 0.1667, 0.6667, 0.1652], ["Ga", 0.3333, 1.0, 0.1652], ["Ga", 0.1667, 0.1667, 0.1652], ["Ga", 0.3333, 0.5, 0.1652], ["Ga", 0.5, 0.8333, 0.1652], ["Ga", 0.5, 0.3333, 0.1652], ["Ga", 0.6667, 0.6667, 0.1652], ["Ga", 0.8333, 1.0, 0.1652], ["Ga", 0.6667, 0.1667, 0.1652], ["Ga", 0.8333, 0.5, 0.1652], ["Ga", 0.0, 0.8333, 0.1652], ["Ga", 1.0, 0.3333, 0.1652], ["N", 0.0, 0.5, 0.1788], ["N", 0.1667, 0.8333, 0.1788], ["N", 0.0, 0.0, 0.1788], ["N", 0.1667, 0.3333, 0.1788], ["N", 0.3333, 0.6667, 0.1788], ["N", 0.3333, 0.1667, 0.1788], ["N", 0.5, 0.5, 0.1788], ["N", 0.6667, 0.8333, 0.1788], ["N", 0.5, 0.0, 0.1788], ["N", 0.6667, 0.3333, 0.1788], ["N", 0.8333, 0.6667, 0.1788], ["N", 0.8333, 0.1667, 0.1788], ["Ga", 0.0, 0.5, 0.2202], ["Ga", 0.1667, 0.8333, 0.2202], ["Ga", 0.0, 0.0, 0.2202], ["Ga", 0.1667, 0.3333, 0.2202], ["Ga", 0.3333, 0.6667, 0.2202], ["Ga", 0.3333, 0.1667, 0.2202], ["Ga", 0.5, 0.5, 0.2202], ["Ga", 0.6667, 0.8333, 0.2202], ["Ga", 0.5, 0.0, 0.2202], ["Ga", 0.6667, 0.3333, 0.2202], ["Ga", 0.8333, 0.6667, 0.2202], ["Ga", 0.8333, 0.1667, 0.2202], ["N", 0.1667, 0.6667, 0.2338], ["N", 0.3333, 1.0, 0.2338], ["N", 0.1667, 0.1667, 0.2338], ["N", 0.3333, 0.5, 0.2338], ["N", 0.5, 0.8333, 0.2338], ["N", 0.5, 0.3333, 0.2338], ["N", 0.6667, 0.6667, 0.2338], ["N", 0.8333, 1.0, 0.2338], ["N", 0.6667, 0.1667, 0.2338], ["N", 0.8333, 0.5, 0.2338], ["N", 0.0, 0.8333, 0.2338], ["N", 1.0, 0.3333, 0.2338], ["H", 0.3333, 1.0, 0.2554], ["H", 0.1667, 0.1667, 0.2554], ["H", 0.3333, 0.5, 0.2554], ["H", 0.5, 0.8333, 0.2554], ["H", 0.6667, 0.6667, 0.2554], ["H", 0.6667, 0.1667, 0.2554], ["H", 0.8333, 0.5, 0.2554], ["H", 0.0, 0.8333, 0.2554], ["H", 1.0, 0.3333, 0.2554], ["O", 0.429, 0.5175, 0.7626], ["O", 0.2386, 0.5606, 0.8445], ["N", 0.7897, 0.1658, 0.6363], ["O", 0.0704, 0.4956, 0.7873], ["Sc", 0.8859, 0.1472, 0.8095], ["O", 0.7209, 0.0744, 0.8625], ["N", 0.2934, 0.6843, 0.7369], ["N", 0.0148, 0.5192, 0.9535], ["N", 0.5875, 0.2746, 0.8726], ["O", 0.6122, 0.0275, 0.727], ["O", 0.4996, 0.012, 0.6362], ["Al", 0.5593, 0.2713, 0.716], ["Al", 0.625, 0.039, 0.7648], ["N", 0.9384, 0.2095, 0.715], ["O", 0.741, 0.9307, 0.8204], ["Al", 0.5707, 0.766, 0.6818], ["O", 0.2324, 0.7655, 0.7913], ["Al", 0.6759, 0.1817, 0.8845], ["O", 0.0973, 0.5033, 0.898], ["Al", 0.0542, 0.5001, 0.6651], ["N", 0.8395, 0.1652, 0.9582], ["O", 0.0027, 0.7656, 0.8193], ["O", 0.8207, 0.9586, 0.7395], ["Al", 0.8988, 0.8436, 0.7481], ["Sc", 0.01, 0.3447, 0.9331], ["Al", 0.2085, 0.6922, 0.9447], ["Sc", 0.5432, 0.4701, 0.917], ["Al", 0.1695, 0.1712, 0.7977], ["Al", 0.1144, 0.832, 0.7889], ["Sc", 0.9001, 0.8702, 0.829], ["O", 0.4768, 0.5158, 0.6332], ["N", 0.0641, 0.2389, 0.8811], ["Al", 0.8412, 0.7645, 0.8892], ["Al", 0.4468, 0.6794, 0.7499], ["O", 0.3109, 0.6373, 0.9652], ["O", 0.1476, 0.8169, 0.6345], ["Sc", 0.2798, 0.4182, 0.8795], ["Sc", 0.4073, 0.9047, 0.7151], ["N", 0.7585, 0.6357, 0.857], ["O", 0.336, 0.1563, 0.6351], ["Al", 0.1793, 0.1581, 0.6452], ["Al", 0.6588, 0.9943, 0.6478], ["O", 0.2722, 0.6109, 0.6307], ["O", 0.026, 0.1613, 0.779], ["O", 0.5324, 0.4232, 0.7204], ["O", 0.9768, 0.3226, 0.8336], ["O", 0.053, 0.0798, 0.8267], ["Al", 0.3601, 0.1085, 0.7694], ["O", 0.5997, 0.0935, 0.9155], ["Sc", 0.4296, 0.4533, 0.8053], ["O", 0.2018, 0.2867, 0.7321], ["Al", 0.1358, 0.6341, 0.7604], ["O", 0.8339, 0.6995, 0.6339], ["Al", 0.1239, 0.2888, 0.6995], ["Al", 0.2603, 0.8033, 0.6634], ["Sc", 0.1895, 0.0295, 0.707], ["N", 0.7713, 0.1795, 0.7823], ["O", 0.1807, 0.3603, 0.9576], ["Al", 0.0848, 0.0972, 0.864], ["O", 0.3841, 0.5451, 0.9129], ["O", 0.6361, 0.6382, 0.6769], ["Al", 0.0564, 0.6368, 0.8853], ["O", 0.9619, 0.4701, 0.6331], ["Al", 0.4101, 0.8653, 0.795], ["Al", 0.7382, 0.4572, 0.8753], ["Al", 0.8754, 0.5923, 0.8309], ["O", 0.7009, 0.9493, 0.6816], ["O", 0.0364, 0.997, 0.6329], ["Al", 0.0075, 0.8216, 0.9444], ["Al", 0.4332, 0.1017, 0.6589], ["Al", 0.6923, 0.6877, 0.9506], ["N", 0.3839, 0.1569, 0.7321], ["Sc", 0.5418, 0.7802, 0.9098], ["O", 0.854, 0.267, 0.897], ["O", 0.2289, 0.0675, 0.8664], ["N", 0.5147, 0.5227, 0.9594], ["Al", 0.3027, 0.4853, 0.6464], ["Al", 0.1338, 0.4476, 0.8167], ["Al", 0.5843, 0.6321, 0.8513], ["Al", 0.8331, 0.9964, 0.9474], ["N", 0.6786, 0.6886, 0.9118], ["O", 0.6828, 0.8366, 0.9628], ["Al", 0.3754, 0.3446, 0.7441], ["Al", 0.6367, 0.604, 0.7143], ["O", 0.1974, 0.3142, 0.6303], ["Al", 0.8656, 0.0797, 0.8857], ["Al", 0.1953, 0.9125, 0.8871], ["Sc", 0.9858, 0.6773, 0.7143], ["Al", 0.0018, 0.1275, 0.7433], ["N", 0.1959, 0.4534, 0.6795], ["O", 0.8911, 0.4044, 0.6843], ["O", 0.8334, 0.8211, 0.7837], ["N", 0.5404, 0.8366, 0.7747], ["Al", 0.6134, 0.9154, 0.8456], ["Sc", 0.7629, 0.3213, 0.6523], ["Al", 0.9829, 0.3752, 0.8703], ["Al", 0.6542, 0.5681, 0.6448], ["O", 0.4381, 0.4618, 0.8502], ["Al", 0.6703, 0.8044, 0.7921], ["O", 0.2117, 0.7782, 0.8684], ["Sc", 0.8465, 0.3908, 0.7763], ["O", 0.9843, 0.499, 0.738], ["O", 0.555, 0.7049, 0.7194], ["Al", 0.3419, 0.7356, 0.8561], ["N", 0.0213, 0.7782, 0.9045], ["O", 0.7893, 0.4832, 0.8027], ["N", 0.5227, 0.7537, 0.8663], ["O", 0.7198, 0.3162, 0.733], ["O", 0.7614, 0.9744, 0.9135], ["N", 0.9113, 0.9401, 0.8714], ["O", 0.4486, 0.8832, 0.8315], ["O", 0.3389, 0.0373, 0.9075], ["N", 0.8423, 0.6635, 0.9603], ["Al", 0.6716, 0.165, 0.9496], ["Al", 0.2586, 0.6234, 0.7], ["Al", 0.8366, 0.5047, 0.9453], ["O", 0.0177, 0.8462, 0.686], ["O", 0.3703, 0.3135, 0.8989], ["O", 0.1569, 0.815, 0.9607], ["O", 0.4611, 0.0279, 0.7771], ["N", 0.4084, 0.7742, 0.6807], ["N", 0.9813, 0.9684, 0.956], ["O", 0.8052, 0.6863, 0.7271], ["N", 0.3191, 0.9693, 0.6836], ["N", 0.1252, 0.6613, 0.6846], ["Al", 0.0015, 0.832, 0.6496], ["O", 0.5822, 0.6535, 0.8132], ["Al", 0.3453, 0.5116, 0.9493], ["O", 0.713, 0.3397, 0.9613], ["N", 0.3574, 0.7939, 0.9199], ["Al", 0.8814, 0.3436, 0.7188], ["O", 0.0566, 0.002, 0.7378], ["O", 0.6666, 0.4192, 0.6315], ["Al", 0.4018, 0.1874, 0.8838], ["O", 0.2026, 0.0195, 0.7898], ["N", 0.496, 0.0526, 0.9642], ["O", 0.3643, 0.2689, 0.7814], ["O", 0.6294, 0.8336, 0.6341], ["Al", 0.4268, 0.976, 0.9296], ["O", 0.5762, 0.2352, 0.6787], ["N", 0.0628, 0.7666, 0.7523], ["O", 0.2244, 0.3531, 0.8104], ["N", 0.9176, 0.5094, 0.8615], ["O", 0.1644, 0.1694, 0.6812], ["Al", 0.769, 0.0357, 0.7137], ["O", 0.7447, 0.4776, 0.9129]]}, "definitions": "The barrier for holes is the channel's valence edge less the insulator's, and that for electrons is the insulator's conduction edge less the channel's. By our own rule, the glass's valence edge passes over one filled level for every 20 anions, which in oxides usually puts it 0.2 to 0.7 eV under the highest, and with nitrogen can put it further. Its conduction edge passes over up to as many empty levels that are spread over fewer than ten atoms.", "run_times": ["r²SCAN and HSE06 on the channel's crystal (4 atoms): 11 s on 16 vCPUs (Intel Xeon).", "melt, quench and vibrations of the glass with PET-MAD, 6 runs (127 atoms): 2,726 to 3,466 s each on 4 vCPUs (AMD EPYC).", "r²SCAN relaxation of the glass in the DFT code, 6 runs (127 atoms): 170 to 368 s each on 16 vCPUs (Intel Xeon).", "levels of the glass in the DFT code, once with HSE06 and twice with dielectric-dependent PBE0, 6 runs (127 atoms): 301 to 495 s each on 16 vCPUs (Intel Xeon).", "melt and quench of the insulator on the channel with PET-MAD, 10 runs (314 atoms): 1,390 to 2,161 s each on 16 vCPUs (AMD EPYC).", "r²SCAN relaxation of the stack in the DFT code, 10 runs (404 atoms): 426 to 884 s each on 16 vCPUs (Intel Xeon)."]}